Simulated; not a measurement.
{"fragment": "C2", "formula": "C2", "face": "Ir(211)", "about": "Part of a network of reactions for the thermal atomic layer deposition of Ir on itself. The slab was cut from the crystal at rev-vdW-DF2's lattice (a = 3.859 Å), and is 8.5 Å thick, with its lowest 50% of atoms held. It has (111) terraces three atoms wide, between (100) steps. In rev-vdW-DF2's tests of this slab with Cl, CO and an adatom, a finer k-mesh than the energies' moved an energy of adsorption by up to 0.008 eV (0.4%), a wider cell (where the site was the same) by 0.009 eV (0.5%), and more held layers by 0.02 eV (1.2%), where the percentages are of those energies' mean size.", "method": "Plane-wave PAW DFT. rev-vdW-DF2 made the structures and vibrations, from starts that learned potentials proposed, and r²SCAN+rVV10, optB88-vdW and RPBE are single points on those structures. optB88-vdW is close kin to rev-vdW-DF2, so their agreement shows little, and RPBE has no dispersion, so it binds large fragments too weakly. A star marks what is adsorbed. Each fragment is alone in its cell on a clean face, where a film that grows is crowded and rough. Energies are electronic, with no zero-point energy unless they say so. The slab is Ir72, with its lowest 36 atoms held, in a cell of 1.09 nm² by 22.5 Å, with a dipole correction. Its k-mesh is 2×2 shifted for structures and 3×3 shifted for energies, which are extrapolated from a Gaussian smearing of 0.2 eV. Each energy had a search for lower electronic states. rev-vdW-DF2's also tested for a magnet, and the other methods have spin only where it found one. Free molecules and solids were relaxed in rev-vdW-DF2 too, in cells and meshes of their own, and each method has one cutoff for them and the slab. Atoms count as bonded within 1.22 times the sum of their covalent radii plus 0.1 Å, and hollows of different stacking aren't told apart. Wavenumbers are with the slab held still, so by the reduced mass the stretch of a bond to one of its atoms is too low, by up to about half where that atom is much the lighter.", "search": "The learned potential PET-MAD relaxed 40 starts, which were made by docking it at random sites. It then tried 16 changes to the lowest. Another learned potential relaxed 48 more starts. DFT relaxed 2 of the proposed structures.", "known_errors": ["Against 9 binding energies of H, O and small molecules on Ru, Rh and Ir, derived from measurements, the mean absolute error was 0.33 eV (29% of the mean size) in rev-vdW-DF2, 0.49 (43%) in r²SCAN+rVV10, 0.33 (29%) in optB88-vdW and 0.29 (25%) in RPBE. In rev-vdW-DF2, all of them were too strong. RPBE's error is mostly that of NH₃ and two alkanes, which it binds too weakly or not at all. In rev-vdW-DF2, 7 differences between them of over 0.2 eV (0.61 on average) were 25% off, and 100% had the right sign. So rev-vdW-DF2 missed our pass mark (0.2 eV and 25%, with differences under 50% off and 85% right in sign). Trends between faces are barely tested. No measured case had a halogen, a precursor or a large ligand, or was on Mo or a compound.", "No measured case had B, Si, P, a bare cluster or a C–C scission, and the error in an energy of formation grows with each atom.", "A random 75 early fragments were searched again, about three times as hard and from another seed. In rev-vdW-DF2 that found a state over 0.1 eV lower (3% of a mean formation energy) in 6 of them, by at most 0.8 eV. The larger ones among them had had about 50 to 65 starts on PET-MAD, where later ones have 112."], "formation_energy_eV": {"reaction": "2 CH4(g) → C2* + 4 H2(g)", "rev-vdW-DF2": 2.46, "r²SCAN+rVV10": 2.59, "optB88-vdW": 2.62, "RPBE": 3.16, "range": "0.70 eV, 26% of their mean size (0.16 eV without RPBE)", "signs": "agree"}, "formation_energy_per_atom_eV": {"rev-vdW-DF2": 1.23, "r²SCAN+rVV10": 1.3, "optB88-vdW": 1.31, "RPBE": 1.58}, "in_rev-vdW-DF2": {"bonded": "C to 2 Ir; C to 3 Ir", "bonds_to_the_slab_Å": {"C1–Ir(s)": [2.0, 2.0], "C2–Ir(s)": [2.0, 2.1, 2.1]}, "own_bonds_Å": {"C1–C2": 1.41}, "bader_charge_e": -0.67, "bader_charges_e": {"C1": -0.27, "C2": -0.4}, "work_function_eV": {"clean": 5.53, "with_it": 5.59}, "d_band_centre_of_the_bonded_atoms_when_clean_eV": -2.1, "largest_move_of_a_slab_atom_Å": 0.15, "wavenumbers_cm-1": "355 384 438 451 597 1151", "poses_and_their_eV_above_it_on_the_structures_mesh": [["C to 2 Ir; C to 3 Ir", 0.0], ["C to 3 Ir; C to 2 Ir", 0.9]], "structure_Å": "C1 0.00 0.00 0.67; C2 0.82 1.01 0.14; Ir(s) -1.90 -0.15 0.06; Ir(s) 0.23 -1.89 0.06; Ir(s) -0.49 1.65 -1.38; Ir(s) 1.71 -0.15 -1.38; Ir(s) 2.01 2.46 -0.57"}, "run_times": ["a search for a fragment's poses with the learned potential PET-MAD (74 atoms): 117 s on 16 vCPUs (AMD EPYC).", "relaxations with a learned potential, and not DFT (74 atoms): 7 s on one shared H100.", "rev-vdW-DF2 relaxation of a slab, 3 runs (72 to 74 atoms): 37 to 94 s each on 16 vCPUs (AMD EPYC, Intel Xeon).", "rev-vdW-DF2 single point on a slab, with a search for lower electronic states, 3 runs (72 to 74 atoms): 26 to 293 s each on 16 vCPUs (AMD EPYC).", "r²SCAN+rVV10 single point on a slab, with a search for lower electronic states, 2 runs (72 to 74 atoms): 165 to 238 s each on 16 vCPUs (AMD EPYC, Intel Xeon).", "optB88-vdW single point on a slab, with a search for lower electronic states, 2 runs (72 to 74 atoms): 40 to 90 s each on 16 vCPUs (AMD EPYC, Intel Xeon).", "RPBE single point on a slab, with a search for lower electronic states, 2 runs (72 to 74 atoms): 47 to 62 s each on 16 vCPUs (AMD EPYC, Intel Xeon).", "rev-vdW-DF2 force constants of an adsorbate by finite differences in the DFT code (74 atoms): 433 s on 16 vCPUs (Intel Xeon)."]}